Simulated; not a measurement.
{"material": "amorphous Y₀.₇Hf₀.₃O₁N₀.₄₃ on 4H-SiC", "family": "amorphous insulators on GaN and silicon carbide", "design": {"channel": "4H-SiC", "host": "Y", "guest": "Hf", "share": 0.3, "nitrogen": 0.3}, "what": "one periodic stack of amorphous Y₀.₇Hf₀.₃O₁N₀.₄₃ and 4H-SiC(0001), with two interfaces", "formula": "Hf12Y28C120H24N20O48Si120", "method": "Quenched from the melt with the learned potential PET-MAD, and partly relaxed in r²SCAN with the channel's inner planes held. The barriers use this stack's line-up, HSE06 edges for the channel, and dielectric-dependent PBE0 edges for the vibrating glass. The channel is two mirrored halves, whose backs are capped with hydrogen and face each other across a gap.", "check_against_measurements": {"summary": "Barriers for holes were compared with 18 photoemission values from three groups, mostly of simple oxides on GaN. A change of insulator within one group's values was 0.63 eV off, against 1.03 eV for predicting no change, but among the metal oxides alone it was hardly better than predicting no change. Barriers for electrons failed the same check (1.6 eV off, no better than no change), and oxynitrides, the interface's own dipole and the other properties are unchecked.", "properties": {"barrier for holes": {"bar": "missed, with an error in a change of 0.63 eV, where 0.5 was allowed and predicting no change gives 1.03", "least_change_taken_as_resolved": "0.65 eV"}}, "failed": {"barrier for electrons": "an error in a change of 1.63 eV, against a bar of 0.50 and 1.60 for predicting no change"}}, "known_limit": "Against 12 measured cases on GaN and SiC, ten of this method's conduction edges were within about 0.8 eV, as often high as low. MgO's was about 3 eV too low, and that of an oxide of Al and Ti 1.5 eV too high. So a change in the barrier for electrons between insulators was no better than predicting none.", "caveats": ["By our own rule, a cell is partly crystallised if its cations' strongest Bragg peak is over half a perfect crystal's. Glassy ones have 0.15 to 0.4 of it, and some lie between.", "The hybrid's gaps of these glasses can miss those of real films by about 2 eV either way. Silica's is 9.9 eV against a measured 8.9 (Afanas'ev and Stesmans, 2000), and MgO's barriers on GaN are 2.3 eV for holes and 0.1 for electrons, against a measured 1.2 and 2.8 (Supardan and colleagues, 2019)."], "quench_ps": 13.8, "partly_crystallised": false, "strongest_bragg_peak_of_the_cations": 0.261, "barriers_ev": {"electrons": -0.002, "holes": 0.801}, "r2scan_gap_at_one_k_point_ev": 1.305, "largest_force_left_ev_angstrom": 0.054, "structure_from_learned_potential": {"lattice_angstrom": [[9.228, 5.328, 0.0], [-9.228, 5.328, 0.0], [0.0, 0.0, 45.142]], "sites_fractional": [["Si", 0.9909, 0.4968, 0.6083], ["Si", 0.1728, 0.8316, 0.6064], ["Si", 0.0003, 0.9927, 0.6055], ["Si", 0.1774, 0.3428, 0.6066], ["Si", 0.3322, 0.6638, 0.6078], ["Si", 0.3285, 0.1676, 0.6084], ["Si", 0.5197, 0.5103, 0.6112], ["Si", 0.6639, 0.85, 0.6078], ["Si", 0.4939, 0.9981, 0.6073], ["Si", 0.6614, 0.3247, 0.6076], ["Si", 0.8408, 0.6722, 0.6066], ["Si", 0.8604, 0.1708, 0.6059], ["C", 0.1645, 0.6612, 0.5936], ["C", 0.334, 0.0044, 0.5931], ["C", 0.1648, 0.1684, 0.5937], ["C", 0.3462, 0.5052, 0.5946], ["C", 0.492, 0.8328, 0.5931], ["C", 0.4997, 0.3331, 0.5947], ["C", 0.6748, 0.6796, 0.5947], ["C", 0.8385, 0.9997, 0.5917], ["C", 0.6746, 0.1625, 0.5957], ["C", 0.8266, 0.497, 0.5938], ["C", 0.0072, 0.832, 0.592], ["C", 0.0104, 0.3425, 0.5924], ["Si", 0.1661, 0.6652, 0.5516], ["Si", 0.3335, 0.001, 0.5513], ["Si", 0.1664, 0.1672, 0.5514], ["Si", 0.3363, 0.5012, 0.552], ["Si", 0.4981, 0.8328, 0.5513], ["Si", 0.4998, 0.3338, 0.5522], ["Si", 0.6678, 0.669, 0.5522], ["Si", 0.834, 0.9995, 0.5506], ["Si", 0.6682, 0.1656, 0.552], ["Si", 0.8317, 0.4994, 0.5515], ["Si", 0.001, 0.8329, 0.5507], ["Si", 0.002, 0.3353, 0.5509], ["C", 0.1667, 0.5, 0.5375], ["C", 0.3333, 0.8333, 0.5375], ["C", 0.1667, 1.0, 0.5375], ["C", 0.3333, 0.3333, 0.5375], ["C", 0.5, 0.6667, 0.5375], ["C", 0.5, 0.1667, 0.5375], ["C", 0.6667, 0.5, 0.5375], ["C", 0.8333, 0.8333, 0.5375], ["C", 0.6667, 1.0, 0.5375], ["C", 0.8333, 0.3333, 0.5375], ["C", 0.0, 0.6667, 0.5375], ["C", 0.0, 0.1667, 0.5375], ["Si", 0.1667, 0.5, 0.4955], ["Si", 0.3333, 0.8333, 0.4955], ["Si", 0.1667, 1.0, 0.4955], ["Si", 0.3333, 0.3333, 0.4955], ["Si", 0.5, 0.6667, 0.4955], ["Si", 0.5, 0.1667, 0.4955], ["Si", 0.6667, 0.5, 0.4955], ["Si", 0.8333, 0.8333, 0.4955], ["Si", 0.6667, 1.0, 0.4955], ["Si", 0.8333, 0.3333, 0.4955], ["Si", 0.0, 0.6667, 0.4955], ["Si", 0.0, 0.1667, 0.4955], ["C", 0.1667, 0.6667, 0.4815], ["C", 0.3333, 0.0, 0.4815], ["C", 0.1667, 0.1667, 0.4815], ["C", 0.3333, 0.5, 0.4815], ["C", 0.5, 0.8333, 0.4815], ["C", 0.5, 0.3333, 0.4815], ["C", 0.6667, 0.6667, 0.4815], ["C", 0.8333, 0.0, 0.4815], ["C", 0.6667, 0.1667, 0.4815], ["C", 0.8333, 0.5, 0.4815], ["C", 0.0, 0.8333, 0.4815], ["C", 0.0, 0.3333, 0.4815], ["Si", 0.1667, 0.6667, 0.4397], ["Si", 0.3333, 0.0, 0.4397], ["Si", 0.1667, 0.1667, 0.4397], ["Si", 0.3333, 0.5, 0.4397], ["Si", 0.5, 0.8333, 0.4397], ["Si", 0.5, 0.3333, 0.4397], ["Si", 0.6667, 0.6667, 0.4397], ["Si", 0.8333, 0.0, 0.4397], ["Si", 0.6667, 0.1667, 0.4397], ["Si", 0.8333, 0.5, 0.4397], ["Si", 0.0, 0.8333, 0.4397], ["Si", 0.0, 0.3333, 0.4397], ["C", 1.0, 0.5, 0.4259], ["C", 0.1667, 0.8333, 0.4259], ["C", 0.0, 0.0, 0.4259], ["C", 0.1667, 0.3333, 0.4259], ["C", 0.3333, 0.6667, 0.4259], ["C", 0.3333, 0.1667, 0.4259], ["C", 0.5, 0.5, 0.4259], ["C", 0.6667, 0.8333, 0.4259], ["C", 0.5, 1.0, 0.4259], ["C", 0.6667, 0.3333, 0.4259], ["C", 0.8333, 0.6667, 0.4259], ["C", 0.8333, 0.1667, 0.4259], ["Si", 1.0, 0.5, 0.384], ["Si", 0.1667, 0.8333, 0.384], ["Si", 0.0, 0.0, 0.384], ["Si", 0.1667, 0.3333, 0.384], ["Si", 0.3333, 0.6667, 0.384], ["Si", 0.3333, 0.1667, 0.384], ["Si", 0.5, 0.5, 0.384], ["Si", 0.6667, 0.8333, 0.384], ["Si", 0.5, 1.0, 0.384], ["Si", 0.6667, 0.3333, 0.384], ["Si", 0.8333, 0.6667, 0.384], ["Si", 0.8333, 0.1667, 0.384], ["C", 0.1667, 0.6667, 0.37], ["C", 0.3333, 0.0, 0.37], ["C", 0.1667, 0.1667, 0.37], ["C", 0.3333, 0.5, 0.37], ["C", 0.5, 0.8333, 0.37], ["C", 0.5, 0.3333, 0.37], ["C", 0.6667, 0.6667, 0.37], ["C", 0.8333, 0.0, 0.37], ["C", 0.6667, 0.1667, 0.37], ["C", 0.8333, 0.5, 0.37], ["C", 0.0, 0.8333, 0.37], ["C", 0.0, 0.3333, 0.37], ["H", 0.1667, 0.6667, 0.3463], ["H", 0.3333, 0.0, 0.3463], ["H", 0.1667, 0.1667, 0.3463], ["H", 0.3333, 0.5, 0.3463], ["H", 0.5, 0.8333, 0.3463], ["H", 0.5, 0.3333, 0.3463], ["H", 0.6667, 0.6667, 0.3463], ["H", 0.8333, 0.0, 0.3463], ["H", 0.6667, 0.1667, 0.3463], ["H", 0.8333, 0.5, 0.3463], ["H", 0.0, 0.8333, 0.3463], ["H", 0.0, 0.3333, 0.3463], ["Si", 0.9995, 0.5049, 0.0013], ["Si", 0.1641, 0.8383, 0.9998], ["Si", 0.9975, 0.0059, 0.9989], ["Si", 0.1637, 0.3407, 0.9999], ["Si", 0.3377, 0.6752, 0.0013], ["Si", 0.3292, 0.1741, 0.998], ["Si", 0.5004, 0.5096, 0.9968], ["Si", 0.6707, 0.847, 0.0019], ["Si", 0.4945, 0.0073, 0.9985], ["Si", 0.6641, 0.3393, 0.9974], ["Si", 0.8326, 0.674, 0.9991], ["Si", 0.8314, 0.1748, 0.0007], ["C", 0.1679, 0.6729, 0.0138], ["C", 0.3295, 0.0063, 0.0133], ["C", 0.1656, 0.1732, 0.0134], ["C", 0.3344, 0.5059, 0.0137], ["C", 0.5009, 0.8438, 0.0147], ["C", 0.4992, 0.3404, 0.0119], ["C", 0.6661, 0.6736, 0.0134], ["C", 0.8352, 0.0103, 0.0152], ["C", 0.662, 0.1726, 0.013], ["C", 0.8295, 0.5041, 0.0131], ["C", 0.9987, 0.8374, 0.0139], ["C", 0.9983, 0.3386, 0.015], ["Si", 0.1664, 0.6672, 0.0558], ["Si", 0.3326, 0.0014, 0.0553], ["Si", 0.1667, 0.1676, 0.0551], ["Si", 0.3341, 0.5007, 0.0554], ["Si", 0.5003, 0.8357, 0.056], ["Si", 0.5, 0.3348, 0.0546], ["Si", 0.6664, 0.6673, 0.0553], ["Si", 0.8342, 0.002, 0.0561], ["Si", 0.6653, 0.1676, 0.0552], ["Si", 0.8326, 0.5002, 0.0553], ["Si", 0.9997, 0.834, 0.0554], ["Si", 0.9998, 0.3341, 0.0562], ["C", 0.1667, 0.5, 0.0696], ["C", 0.3333, 0.8333, 0.0696], ["C", 0.1667, 1.0, 0.0696], ["C", 0.3333, 0.3333, 0.0696], ["C", 0.5, 0.6667, 0.0696], ["C", 0.5, 0.1667, 0.0696], ["C", 0.6667, 0.5, 0.0696], ["C", 0.8333, 0.8333, 0.0696], ["C", 0.6667, 1.0, 0.0696], ["C", 0.8333, 0.3333, 0.0696], ["C", 0.0, 0.6667, 0.0696], ["C", 0.0, 0.1667, 0.0696], ["Si", 0.1667, 0.5, 0.1116], ["Si", 0.3333, 0.8333, 0.1116], ["Si", 0.1667, 1.0, 0.1116], ["Si", 0.3333, 0.3333, 0.1116], ["Si", 0.5, 0.6667, 0.1116], ["Si", 0.5, 0.1667, 0.1116], ["Si", 0.6667, 0.5, 0.1116], ["Si", 0.8333, 0.8333, 0.1116], ["Si", 0.6667, 1.0, 0.1116], ["Si", 0.8333, 0.3333, 0.1116], ["Si", 0.0, 0.6667, 0.1116], ["Si", 0.0, 0.1667, 0.1116], ["C", 0.1667, 0.6667, 0.1255], ["C", 0.3333, 0.0, 0.1255], ["C", 0.1667, 0.1667, 0.1255], ["C", 0.3333, 0.5, 0.1255], ["C", 0.5, 0.8333, 0.1255], ["C", 0.5, 0.3333, 0.1255], ["C", 0.6667, 0.6667, 0.1255], ["C", 0.8333, 0.0, 0.1255], ["C", 0.6667, 0.1667, 0.1255], ["C", 0.8333, 0.5, 0.1255], ["C", 0.0, 0.8333, 0.1255], ["C", 0.0, 0.3333, 0.1255], ["Si", 0.1667, 0.6667, 0.1673], ["Si", 0.3333, 0.0, 0.1673], ["Si", 0.1667, 0.1667, 0.1673], ["Si", 0.3333, 0.5, 0.1673], ["Si", 0.5, 0.8333, 0.1673], ["Si", 0.5, 0.3333, 0.1673], ["Si", 0.6667, 0.6667, 0.1673], ["Si", 0.8333, 0.0, 0.1673], ["Si", 0.6667, 0.1667, 0.1673], ["Si", 0.8333, 0.5, 0.1673], ["Si", 0.0, 0.8333, 0.1673], ["Si", 0.0, 0.3333, 0.1673], ["C", 1.0, 0.5, 0.1812], ["C", 0.1667, 0.8333, 0.1812], ["C", 0.0, 0.0, 0.1812], ["C", 0.1667, 0.3333, 0.1812], ["C", 0.3333, 0.6667, 0.1812], ["C", 0.3333, 0.1667, 0.1812], ["C", 0.5, 0.5, 0.1812], ["C", 0.6667, 0.8333, 0.1812], ["C", 0.5, 1.0, 0.1812], ["C", 0.6667, 0.3333, 0.1812], ["C", 0.8333, 0.6667, 0.1812], ["C", 0.8333, 0.1667, 0.1812], ["Si", 1.0, 0.5, 0.2231], ["Si", 0.1667, 0.8333, 0.2231], ["Si", 0.0, 0.0, 0.2231], ["Si", 0.1667, 0.3333, 0.2231], ["Si", 0.3333, 0.6667, 0.2231], ["Si", 0.3333, 0.1667, 0.2231], ["Si", 0.5, 0.5, 0.2231], ["Si", 0.6667, 0.8333, 0.2231], ["Si", 0.5, 1.0, 0.2231], ["Si", 0.6667, 0.3333, 0.2231], ["Si", 0.8333, 0.6667, 0.2231], ["Si", 0.8333, 0.1667, 0.2231], ["C", 0.1667, 0.6667, 0.2371], ["C", 0.3333, 0.0, 0.2371], ["C", 0.1667, 0.1667, 0.2371], ["C", 0.3333, 0.5, 0.2371], ["C", 0.5, 0.8333, 0.2371], ["C", 0.5, 0.3333, 0.2371], ["C", 0.6667, 0.6667, 0.2371], ["C", 0.8333, 0.0, 0.2371], ["C", 0.6667, 0.1667, 0.2371], ["C", 0.8333, 0.5, 0.2371], ["C", 0.0, 0.8333, 0.2371], ["C", 0.0, 0.3333, 0.2371], ["H", 0.1667, 0.6667, 0.2608], ["H", 0.3333, 0.0, 0.2608], ["H", 0.1667, 0.1667, 0.2608], ["H", 0.3333, 0.5, 0.2608], ["H", 0.5, 0.8333, 0.2608], ["H", 0.5, 0.3333, 0.2608], ["H", 0.6667, 0.6667, 0.2608], ["H", 0.8333, 0.0, 0.2608], ["H", 0.6667, 0.1667, 0.2608], ["H", 0.8333, 0.5, 0.2608], ["H", 0.0, 0.8333, 0.2608], ["H", 0.0, 0.3333, 0.2608], ["O", 0.8037, 0.3714, 0.7527], ["Y", 0.705, 0.1228, 0.7458], ["Y", 0.8971, 0.3884, 0.9365], ["Y", 0.689, 0.5307, 0.9249], ["Hf", 0.1225, 0.4867, 0.6671], ["Hf", 0.5778, 0.0236, 0.883], ["O", 0.6765, 0.8683, 0.9662], ["Hf", 0.4334, 0.1567, 0.8019], ["O", 0.1652, 0.8315, 0.9632], ["O", 0.1395, 0.3746, 0.7859], ["O", 0.8974, 0.6145, 0.8139], ["Y", 0.45, 0.4958, 0.6895], ["Y", 0.9707, 0.2437, 0.8661], ["O", 0.7628, 0.0328, 0.8714], ["N", 0.0004, 0.0084, 0.8986], ["O", 0.9104, 0.1794, 0.6415], ["O", 0.9711, 0.2747, 0.9118], ["N", 0.9304, 0.5897, 0.9088], ["N", 0.2915, 0.9502, 0.6994], ["O", 0.1561, 0.3506, 0.9646], ["Y", 0.2139, 0.3187, 0.7435], ["N", 0.5047, 0.5265, 0.9587], ["O", 0.6409, 0.1556, 0.7015], ["O", 0.9552, 0.9368, 0.698], ["O", 0.6724, 0.6327, 0.7622], ["N", 0.5658, 0.5287, 0.6481], ["O", 0.319, 0.6554, 0.6456], ["O", 0.657, 0.2198, 0.904], ["O", 0.0626, 0.8355, 0.8562], ["O", 0.4737, 0.0028, 0.6448], ["Hf", 0.8532, 0.8138, 0.7358], ["N", 0.762, 0.9359, 0.7479], ["O", 0.647, 0.7001, 0.7056], ["Hf", 0.4715, 0.1749, 0.9299], ["O", 0.8329, 0.6685, 0.9631], ["N", 0.9587, 0.4764, 0.6464], ["Hf", 0.9488, 0.5994, 0.8633], ["O", 0.5445, 0.104, 0.842], ["N", 0.7543, 0.8506, 0.8216], ["O", 0.3582, 0.6964, 0.9657], ["O", 0.4739, 0.0139, 0.9622], ["O", 0.7799, 0.1407, 0.7951], ["O", 0.4638, 0.8289, 0.7134], ["Y", 0.7523, 0.4886, 0.6703], ["Y", 0.7038, 0.1186, 0.6601], ["Y", 0.8286, 0.8497, 0.869], ["O", 0.7337, 0.5784, 0.8622], ["N", 0.3397, 0.2615, 0.7776], ["Y", 0.0678, 0.8212, 0.6795], ["O", 0.1924, 0.3622, 0.644], ["O", 0.1912, 0.826, 0.6422], ["N", 0.2833, 0.9253, 0.8083], ["O", 0.5475, 0.8966, 0.9175], ["O", 0.059, 0.3625, 0.7047], ["N", 0.1281, 0.6792, 0.766], ["Hf", 0.5508, 0.7469, 0.7438], ["O", 0.3697, 0.2289, 0.8391], ["O", 0.2769, 0.2595, 0.7006], ["Y", 0.2921, 0.3735, 0.9284], ["O", 0.2143, 0.3445, 0.8749], ["Y", 0.0033, 0.8448, 0.9337], ["Y", 0.8565, 0.0474, 0.9328], ["N", 0.6563, 0.8955, 0.644], ["Y", 0.3338, 0.5845, 0.8653], ["Hf", 0.3628, 0.8348, 0.6759], ["Y", 0.0038, 0.5344, 0.7301], ["Hf", 0.2708, 0.8613, 0.8513], ["Y", 0.5973, 0.9329, 0.8159], ["O", 0.9929, 0.9679, 0.6417], ["O", 0.5741, 0.3923, 0.7046], ["Y", 0.2652, 0.617, 0.7958], ["O", 0.5047, 0.1174, 0.7615], ["N", 0.1634, 0.6387, 0.8475], ["Hf", 0.5393, 0.7137, 0.9383], ["O", 0.3356, 0.1863, 0.9613], ["O", 0.3024, 0.1616, 0.6446], ["Y", 0.3174, 0.8178, 0.9323], ["O", 0.1684, 0.6601, 0.6931], ["O", 0.6655, 0.343, 0.9598], ["N", 0.6232, 0.3615, 0.8053], ["N", 0.4609, 0.8081, 0.7763], ["Y", 0.4349, 0.1734, 0.683], ["O", 0.453, 0.8326, 0.8572], ["Y", 0.202, 0.1161, 0.8743], ["Y", 0.7582, 0.7961, 0.6651], ["Y", 0.3345, 0.892, 0.7475], ["Y", 0.5964, 0.3273, 0.8615], ["Y", 0.9165, 0.0233, 0.7938], ["O", 0.8984, 0.6465, 0.7089], ["Y", 0.0929, 0.156, 0.6698], ["O", 0.7086, 0.7432, 0.9122], ["O", 0.8683, 0.686, 0.6433], ["O", 0.6426, 0.2917, 0.6444], ["Y", 0.8338, 0.3777, 0.803], ["O", 0.8301, 0.1897, 0.965], ["O", 0.0711, 0.1494, 0.8318], ["Hf", 0.2697, 0.3234, 0.8146], ["O", 0.3789, 0.5334, 0.7359], ["N", 0.0041, 0.8953, 0.7682], ["N", 0.3462, 0.9953, 0.8971], ["N", 0.4083, 0.5395, 0.822], ["Hf", 0.0657, 0.7855, 0.7949], ["N", 0.4686, 0.3313, 0.9051], ["O", 0.3544, 0.6024, 0.9131], ["Y", 0.5975, 0.3958, 0.7537], ["N", 0.988, 0.9985, 0.9623], ["O", 0.8589, 0.3797, 0.8528], ["Y", 0.6624, 0.6106, 0.813]]}, "structure_after_r2scan": {"lattice_angstrom": [[9.228, 5.328, 0.0], [-9.228, 5.328, 0.0], [0.0, 0.0, 45.142]], "sites_fractional": [["Si", 0.99, 0.495, 0.6082], ["Si", 0.1714, 0.8288, 0.6064], ["Si", 0.9969, 0.9897, 0.6054], ["Si", 0.1758, 0.3372, 0.6062], ["Si", 0.3294, 0.6592, 0.6072], ["Si", 0.326, 0.1631, 0.6081], ["Si", 0.5169, 0.5053, 0.6112], ["Si", 0.6612, 0.8462, 0.6081], ["Si", 0.4914, 0.9945, 0.6074], ["Si", 0.6592, 0.3203, 0.6075], ["Si", 0.8395, 0.6689, 0.6066], ["Si", 0.8575, 0.1686, 0.6058], ["C", 0.163, 0.659, 0.5932], ["C", 0.3325, 0.0012, 0.5929], ["C", 0.1627, 0.1641, 0.5933], ["C", 0.3438, 0.501, 0.5943], ["C", 0.4904, 0.8296, 0.5931], ["C", 0.4978, 0.3293, 0.5946], ["C", 0.673, 0.6761, 0.5949], ["C", 0.8353, 0.9972, 0.5916], ["C", 0.6724, 0.1593, 0.5954], ["C", 0.8249, 0.4939, 0.5938], ["C", 0.0056, 0.8294, 0.5921], ["C", 0.0091, 0.3398, 0.5924], ["Si", 0.1657, 0.6647, 0.5515], ["Si", 0.3332, 0.0004, 0.5513], ["Si", 0.1659, 0.1663, 0.5513], ["Si", 0.336, 0.5005, 0.5519], ["Si", 0.4978, 0.8322, 0.5513], ["Si", 0.4994, 0.333, 0.5522], ["Si", 0.6677, 0.6688, 0.5523], ["Si", 0.8334, 0.9991, 0.5507], ["Si", 0.6678, 0.1648, 0.552], ["Si", 0.8314, 0.4989, 0.5516], ["Si", 0.0009, 0.8325, 0.5509], ["Si", 0.002, 0.335, 0.551], ["C", 0.1667, 0.5, 0.5375], ["C", 0.3333, 0.8333, 0.5375], ["C", 0.1667, 1.0, 0.5375], ["C", 0.3333, 0.3333, 0.5375], ["C", 0.5, 0.6667, 0.5375], ["C", 0.5, 0.1667, 0.5375], ["C", 0.6667, 0.5, 0.5375], ["C", 0.8333, 0.8333, 0.5375], ["C", 0.6667, 1.0, 0.5375], ["C", 0.8333, 0.3333, 0.5375], ["C", 0.0, 0.6667, 0.5375], ["C", 0.0, 0.1667, 0.5375], ["Si", 0.1667, 0.5, 0.4955], ["Si", 0.3333, 0.8333, 0.4955], ["Si", 0.1667, 1.0, 0.4955], ["Si", 0.3333, 0.3333, 0.4955], ["Si", 0.5, 0.6667, 0.4955], ["Si", 0.5, 0.1667, 0.4955], ["Si", 0.6667, 0.5, 0.4955], ["Si", 0.8333, 0.8333, 0.4955], ["Si", 0.6667, 1.0, 0.4955], ["Si", 0.8333, 0.3333, 0.4955], ["Si", 0.0, 0.6667, 0.4955], ["Si", 0.0, 0.1667, 0.4955], ["C", 0.1667, 0.6667, 0.4815], ["C", 0.3333, 0.0, 0.4815], ["C", 0.1667, 0.1667, 0.4815], ["C", 0.3333, 0.5, 0.4815], ["C", 0.5, 0.8333, 0.4815], ["C", 0.5, 0.3333, 0.4815], ["C", 0.6667, 0.6667, 0.4815], ["C", 0.8333, 0.0, 0.4815], ["C", 0.6667, 0.1667, 0.4815], ["C", 0.8333, 0.5, 0.4815], ["C", 0.0, 0.8333, 0.4815], ["C", 0.0, 0.3333, 0.4815], ["Si", 0.1667, 0.6667, 0.4397], ["Si", 0.3333, 0.0, 0.4397], ["Si", 0.1667, 0.1667, 0.4397], ["Si", 0.3333, 0.5, 0.4397], ["Si", 0.5, 0.8333, 0.4397], ["Si", 0.5, 0.3333, 0.4397], ["Si", 0.6667, 0.6667, 0.4397], ["Si", 0.8333, 0.0, 0.4397], ["Si", 0.6667, 0.1667, 0.4397], ["Si", 0.8333, 0.5, 0.4397], ["Si", 0.0, 0.8333, 0.4397], ["Si", 0.0, 0.3333, 0.4397], ["C", 1.0, 0.5, 0.4259], ["C", 0.1667, 0.8333, 0.4259], ["C", 0.0, 0.0, 0.4259], ["C", 0.1667, 0.3333, 0.4259], ["C", 0.3333, 0.6667, 0.4259], ["C", 0.3333, 0.1667, 0.4259], ["C", 0.5, 0.5, 0.4259], ["C", 0.6667, 0.8333, 0.4259], ["C", 0.5, 1.0, 0.4259], ["C", 0.6667, 0.3333, 0.4259], ["C", 0.8333, 0.6667, 0.4259], ["C", 0.8333, 0.1667, 0.4259], ["Si", 1.0, 0.5, 0.384], ["Si", 0.1667, 0.8333, 0.384], ["Si", 0.0, 0.0, 0.384], ["Si", 0.1667, 0.3333, 0.384], ["Si", 0.3333, 0.6667, 0.384], ["Si", 0.3333, 0.1667, 0.384], ["Si", 0.5, 0.5, 0.384], ["Si", 0.6667, 0.8333, 0.384], ["Si", 0.5, 1.0, 0.384], ["Si", 0.6667, 0.3333, 0.384], ["Si", 0.8333, 0.6667, 0.384], ["Si", 0.8333, 0.1667, 0.384], ["C", 0.1667, 0.6667, 0.37], ["C", 0.3333, 0.0, 0.37], ["C", 0.1667, 0.1667, 0.37], ["C", 0.3333, 0.5, 0.37], ["C", 0.5, 0.8333, 0.37], ["C", 0.5, 0.3333, 0.37], ["C", 0.6667, 0.6667, 0.37], ["C", 0.8333, 0.0, 0.37], ["C", 0.6667, 0.1667, 0.37], ["C", 0.8333, 0.5, 0.37], ["C", 0.0, 0.8333, 0.37], ["C", 0.0, 0.3333, 0.37], ["H", 0.1667, 0.6667, 0.3463], ["H", 0.3333, 0.0, 0.3463], ["H", 0.1667, 0.1667, 0.3463], ["H", 0.3333, 0.5, 0.3463], ["H", 0.5, 0.8333, 0.3463], ["H", 0.5, 0.3333, 0.3463], ["H", 0.6667, 0.6667, 0.3463], ["H", 0.8333, 0.0, 0.3463], ["H", 0.6667, 0.1667, 0.3463], ["H", 0.8333, 0.5, 0.3463], ["H", 0.0, 0.8333, 0.3463], ["H", 0.0, 0.3333, 0.3463], ["Si", 0.9996, 0.5009, 0.0085], ["Si", 0.1636, 0.8339, 0.9997], ["Si", 0.9981, 0.0, 0.9983], ["Si", 0.1651, 0.3365, 0.9996], ["Si", 0.339, 0.6686, 0.0014], ["Si", 0.329, 0.1686, 0.998], ["Si", 0.4995, 0.5022, 0.997], ["Si", 0.6694, 0.8398, 0.0017], ["Si", 0.4931, 0.0, 0.9984], ["Si", 0.6611, 0.3299, 0.9974], ["Si", 0.8316, 0.6695, 0.9991], ["Si", 0.8286, 0.1662, 0.0003], ["C", 0.1685, 0.6684, 0.0139], ["C", 0.3289, 0.0011, 0.0131], ["C", 0.1652, 0.169, 0.013], ["C", 0.3338, 0.5004, 0.0139], ["C", 0.5003, 0.8382, 0.0145], ["C", 0.4991, 0.3346, 0.0121], ["C", 0.6657, 0.6681, 0.0134], ["C", 0.8347, 0.0045, 0.0147], ["C", 0.6614, 0.1663, 0.0129], ["C", 0.8294, 0.4986, 0.0125], ["C", 0.9983, 0.8322, 0.0138], ["C", 0.997, 0.3329, 0.0147], ["Si", 0.1676, 0.6675, 0.0567], ["Si", 0.3323, 0.0008, 0.0551], ["Si", 0.1669, 0.1669, 0.0549], ["Si", 0.3346, 0.4997, 0.0554], ["Si", 0.5006, 0.8348, 0.0558], ["Si", 0.4994, 0.3332, 0.0546], ["Si", 0.6663, 0.6669, 0.0552], ["Si", 0.8337, 0.0007, 0.0558], ["Si", 0.6644, 0.1657, 0.0551], ["Si", 0.8316, 0.4992, 0.0562], ["Si", 0.9996, 0.8338, 0.0553], ["Si", 0.9996, 0.3324, 0.0568], ["C", 0.1667, 0.5, 0.0696], ["C", 0.3333, 0.8333, 0.0696], ["C", 0.1667, 1.0, 0.0696], ["C", 0.3333, 0.3333, 0.0696], ["C", 0.5, 0.6667, 0.0696], ["C", 0.5, 0.1667, 0.0696], ["C", 0.6667, 0.5, 0.0696], ["C", 0.8333, 0.8333, 0.0696], ["C", 0.6667, 1.0, 0.0696], ["C", 0.8333, 0.3333, 0.0696], ["C", 0.0, 0.6667, 0.0696], ["C", 0.0, 0.1667, 0.0696], ["Si", 0.1667, 0.5, 0.1116], ["Si", 0.3333, 0.8333, 0.1116], ["Si", 0.1667, 1.0, 0.1116], ["Si", 0.3333, 0.3333, 0.1116], ["Si", 0.5, 0.6667, 0.1116], ["Si", 0.5, 0.1667, 0.1116], ["Si", 0.6667, 0.5, 0.1116], ["Si", 0.8333, 0.8333, 0.1116], ["Si", 0.6667, 1.0, 0.1116], ["Si", 0.8333, 0.3333, 0.1116], ["Si", 0.0, 0.6667, 0.1116], ["Si", 0.0, 0.1667, 0.1116], ["C", 0.1667, 0.6667, 0.1255], ["C", 0.3333, 0.0, 0.1255], ["C", 0.1667, 0.1667, 0.1255], ["C", 0.3333, 0.5, 0.1255], ["C", 0.5, 0.8333, 0.1255], ["C", 0.5, 0.3333, 0.1255], ["C", 0.6667, 0.6667, 0.1255], ["C", 0.8333, 0.0, 0.1255], ["C", 0.6667, 0.1667, 0.1255], ["C", 0.8333, 0.5, 0.1255], ["C", 0.0, 0.8333, 0.1255], ["C", 0.0, 0.3333, 0.1255], ["Si", 0.1667, 0.6667, 0.1673], ["Si", 0.3333, 0.0, 0.1673], ["Si", 0.1667, 0.1667, 0.1673], ["Si", 0.3333, 0.5, 0.1673], ["Si", 0.5, 0.8333, 0.1673], ["Si", 0.5, 0.3333, 0.1673], ["Si", 0.6667, 0.6667, 0.1673], ["Si", 0.8333, 0.0, 0.1673], ["Si", 0.6667, 0.1667, 0.1673], ["Si", 0.8333, 0.5, 0.1673], ["Si", 0.0, 0.8333, 0.1673], ["Si", 0.0, 0.3333, 0.1673], ["C", 1.0, 0.5, 0.1812], ["C", 0.1667, 0.8333, 0.1812], ["C", 0.0, 0.0, 0.1812], ["C", 0.1667, 0.3333, 0.1812], ["C", 0.3333, 0.6667, 0.1812], ["C", 0.3333, 0.1667, 0.1812], ["C", 0.5, 0.5, 0.1812], ["C", 0.6667, 0.8333, 0.1812], ["C", 0.5, 1.0, 0.1812], ["C", 0.6667, 0.3333, 0.1812], ["C", 0.8333, 0.6667, 0.1812], ["C", 0.8333, 0.1667, 0.1812], ["Si", 1.0, 0.5, 0.2231], ["Si", 0.1667, 0.8333, 0.2231], ["Si", 0.0, 0.0, 0.2231], ["Si", 0.1667, 0.3333, 0.2231], ["Si", 0.3333, 0.6667, 0.2231], ["Si", 0.3333, 0.1667, 0.2231], ["Si", 0.5, 0.5, 0.2231], ["Si", 0.6667, 0.8333, 0.2231], ["Si", 0.5, 1.0, 0.2231], ["Si", 0.6667, 0.3333, 0.2231], ["Si", 0.8333, 0.6667, 0.2231], ["Si", 0.8333, 0.1667, 0.2231], ["C", 0.1667, 0.6667, 0.2371], ["C", 0.3333, 0.0, 0.2371], ["C", 0.1667, 0.1667, 0.2371], ["C", 0.3333, 0.5, 0.2371], ["C", 0.5, 0.8333, 0.2371], ["C", 0.5, 0.3333, 0.2371], ["C", 0.6667, 0.6667, 0.2371], ["C", 0.8333, 0.0, 0.2371], ["C", 0.6667, 0.1667, 0.2371], ["C", 0.8333, 0.5, 0.2371], ["C", 0.0, 0.8333, 0.2371], ["C", 0.0, 0.3333, 0.2371], ["H", 0.1667, 0.6667, 0.2608], ["H", 0.3333, 0.0, 0.2608], ["H", 0.1667, 0.1667, 0.2608], ["H", 0.3333, 0.5, 0.2608], ["H", 0.5, 0.8333, 0.2608], ["H", 0.5, 0.3333, 0.2608], ["H", 0.6667, 0.6667, 0.2608], ["H", 0.8333, 0.0, 0.2608], ["H", 0.6667, 0.1667, 0.2608], ["H", 0.8333, 0.5, 0.2608], ["H", 0.0, 0.8333, 0.2608], ["H", 0.0, 0.3333, 0.2608], ["O", 0.8021, 0.3427, 0.753], ["Y", 0.6995, 0.0944, 0.7459], ["Y", 0.8647, 0.3463, 0.9308], ["Y", 0.6814, 0.5126, 0.9258], ["Hf", 0.1188, 0.4727, 0.6658], ["Hf", 0.572, 0.9998, 0.8825], ["O", 0.6734, 0.8531, 0.9657], ["Hf", 0.4279, 0.1283, 0.8018], ["O", 0.1624, 0.8161, 0.9633], ["O", 0.1353, 0.3447, 0.7856], ["O", 0.8926, 0.5845, 0.8136], ["Y", 0.4427, 0.4757, 0.6892], ["Y", 0.9647, 0.2121, 0.8649], ["O", 0.7531, 0.005, 0.87], ["N", 0.9933, 0.9828, 0.898], ["O", 0.9065, 0.1784, 0.6414], ["O", 0.9613, 0.2441, 0.9105], ["N", 0.921, 0.5651, 0.9085], ["N", 0.2918, 0.9307, 0.6996], ["O", 0.1532, 0.3479, 0.9644], ["Y", 0.2129, 0.2915, 0.7438], ["N", 0.5014, 0.5118, 0.9588], ["O", 0.6371, 0.1379, 0.7023], ["O", 0.9528, 0.9106, 0.698], ["O", 0.6687, 0.603, 0.7614], ["N", 0.5625, 0.5213, 0.648], ["O", 0.3133, 0.6445, 0.6447], ["O", 0.6524, 0.1978, 0.9043], ["O", 0.0577, 0.8067, 0.8562], ["O", 0.4713, 0.9956, 0.6448], ["Hf", 0.8511, 0.7857, 0.7356], ["N", 0.7617, 0.9109, 0.7474], ["O", 0.6448, 0.6744, 0.7052], ["Hf", 0.4639, 0.1541, 0.9299], ["O", 0.8306, 0.6566, 0.9632], ["N", 0.9605, 0.4786, 0.6462], ["Hf", 0.9439, 0.5736, 0.8628], ["O", 0.5342, 0.0764, 0.8421], ["N", 0.7499, 0.8213, 0.8212], ["O", 0.3563, 0.6838, 0.9657], ["O", 0.472, 0.0016, 0.9621], ["O", 0.7755, 0.1112, 0.7955], ["O", 0.4659, 0.8079, 0.7131], ["Y", 0.7454, 0.4799, 0.6703], ["Y", 0.7007, 0.1106, 0.6605], ["Y", 0.823, 0.821, 0.8686], ["O", 0.7303, 0.5542, 0.8614], ["N", 0.3377, 0.2368, 0.7774], ["Y", 0.0654, 0.7959, 0.6798], ["O", 0.1911, 0.3505, 0.6435], ["O", 0.1906, 0.8214, 0.6419], ["N", 0.2755, 0.8991, 0.8077], ["O", 0.5403, 0.8776, 0.9175], ["O", 0.0538, 0.3381, 0.7022], ["N", 0.1253, 0.6511, 0.7652], ["Hf", 0.5492, 0.7223, 0.7435], ["O", 0.3631, 0.201, 0.8388], ["O", 0.2724, 0.2371, 0.7006], ["Y", 0.2859, 0.3531, 0.9289], ["O", 0.2072, 0.3186, 0.8758], ["Y", 0.0009, 0.827, 0.9337], ["Y", 0.8532, 0.0252, 0.9328], ["N", 0.6506, 0.8867, 0.6446], ["Y", 0.3264, 0.5577, 0.8652], ["Hf", 0.3664, 0.8201, 0.6758], ["Y", 0.9998, 0.505, 0.7296], ["Hf", 0.2651, 0.8361, 0.8505], ["Y", 0.5952, 0.9051, 0.8164], ["O", 0.9831, 0.9638, 0.6413], ["O", 0.5669, 0.3718, 0.7042], ["Y", 0.2643, 0.5883, 0.7946], ["O", 0.5003, 0.0925, 0.7615], ["N", 0.1596, 0.6136, 0.8458], ["Hf", 0.5335, 0.6968, 0.9381], ["O", 0.3337, 0.1759, 0.9613], ["O", 0.299, 0.1544, 0.6441], ["Y", 0.3112, 0.7986, 0.932], ["O", 0.1712, 0.6418, 0.6934], ["O", 0.6625, 0.3294, 0.9599], ["N", 0.6199, 0.3337, 0.8055], ["N", 0.4601, 0.7841, 0.7761], ["Y", 0.4271, 0.1539, 0.6821], ["O", 0.4465, 0.8072, 0.8576], ["Y", 0.1993, 0.0932, 0.8749], ["Y", 0.7536, 0.7858, 0.6652], ["Y", 0.331, 0.866, 0.747], ["Y", 0.59, 0.3053, 0.8608], ["Y", 0.912, 0.9941, 0.7934], ["O", 0.895, 0.6193, 0.7096], ["Y", 0.0867, 0.1446, 0.6703], ["O", 0.7002, 0.7218, 0.9119], ["O", 0.8649, 0.6801, 0.6434], ["O", 0.6418, 0.2854, 0.6442], ["Y", 0.8301, 0.3489, 0.8031], ["O", 0.8311, 0.1788, 0.9645], ["O", 0.0668, 0.1226, 0.8315], ["Hf", 0.265, 0.2957, 0.8143], ["O", 0.3735, 0.5097, 0.7364], ["N", 0.999, 0.8654, 0.7685], ["N", 0.34, 0.976, 0.8974], ["N", 0.4035, 0.5114, 0.8219], ["Hf", 0.0606, 0.7541, 0.7942], ["N", 0.4635, 0.3113, 0.9049], ["O", 0.349, 0.5821, 0.913], ["Y", 0.594, 0.3636, 0.7531], ["N", 0.9919, 0.9873, 0.9616], ["O", 0.8555, 0.3526, 0.8532], ["Y", 0.6577, 0.5826, 0.8119]]}, "definitions": "The barrier for holes is the channel's valence edge less the insulator's, and that for electrons is the insulator's conduction edge less the channel's. By our own rule, the glass's valence edge passes over one filled level for every 20 anions, which in oxides usually puts it 0.2 to 0.7 eV under the highest, and with nitrogen can put it further. Its conduction edge passes over up to as many empty levels that are spread over fewer than ten atoms.", "run_times": ["r²SCAN and HSE06 on the channel's crystal (8 atoms): 8 s on 16 vCPUs (Intel Xeon).", "melt, quench and vibrations of the glass with PET-MAD, 6 runs (97 atoms): 1,109 to 1,842 s each on 4 vCPUs (AMD EPYC).", "r²SCAN relaxation of the glass in the DFT code, 6 runs (97 atoms): 119 to 697 s each on 16 vCPUs (AMD EPYC, Intel Xeon).", "levels of the glass in the DFT code, once with HSE06 and twice with dielectric-dependent PBE0, 6 runs (97 atoms): 278 to 493 s each on 16 vCPUs (AMD EPYC, Intel Xeon).", "melt and quench of the insulator on the channel with PET-MAD, 10 runs (276 atoms): 1,181 to 1,949 s each on 16 vCPUs (AMD EPYC).", "r²SCAN relaxation of the stack in the DFT code, 10 runs (372 atoms): 397 to 1,478 s each on 16 vCPUs (AMD EPYC, Intel Xeon)."]}